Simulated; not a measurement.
{"formula": "SiO2", "space_group": "Immm", "property": "spin–orbit splittings at the band edges", "method": {"name": "r²SCAN with spin–orbit coupling", "program": "dft", "known_error": "In our tests on 11 semiconductors with no atom heavier than tellurium, r²SCAN's split-off energies were typically 5% under the measured ones (in Carrier and Wei, arXiv:cond-mat/0403409), while its gaps are usually too narrow, and its spin splittings have had only one test against measurement (Sakano et al., arXiv:1205.3005)."}, "notes": ["The bands, and so the gap, were made self-consistent with spin–orbit coupling, with no atom moved.", "The crystal has an inversion, which with time reversal keeps every level twofold, so no band's spins are split.", "The remaining notes are on the crystal's structure and ground state.", "A real form can lie above another if it is made at high pressure or temperature. DFT can also misrank two forms, as r²SCAN puts rutile above anatase, and hcp Co above bcc.", "The gap in r²SCAN is typically 20 to 30% too narrow, by our tests."], "caution": "The crystal's structure or ground state is in some doubt; see the notes after the results.", "structure": {"cell": {"a": 7.508, "b": 14.223, "c": 18.998}, "sites": [["Si", "4i", 0, 0, 0.1541], ["Si", "8l", 0, 0.2007, 0.0837], ["Si", "8m", 0.2936, 0, 0.2736], ["Si", "16o", 0.2064, 0.202, 0.3248], ["O", "4g", 0, 0.2107, 0], ["O", "4j", 0.5, 0, 0.2505], ["O", "8k", 0.25, 0.25, 0.25], ["O", "8l", 0, 0.0912, 0.1047], ["O", "8l", 0, 0.2176, 0.344], ["O", "8m", 0.176, 0, 0.2028], ["O", "16o", 0.1761, 0.2507, 0.1143], ["O", "16o", 0.2502, 0.4088, 0.1792]], "relaxed_in": "r²SCAN", "starting_structure": "a measured one from the Crystallography Open Database"}, "values": {"r²SCAN_gap_without_the_coupling_eV": 6.44, "r²SCAN_gap_with_the_coupling_eV": 6.44, "valence_top_at": "Γ", "conduction_bottom_at": "Γ", "valence_spin_splitting_meV": 0, "valence_spin_splitting_coefficient_α_eV_Å": 0, "conduction_spin_splitting_meV": 0, "conduction_spin_splitting_coefficient_α_eV_Å": 0}, "measured": ["Measured on SiO2 (hexagonal, P3121): band gap 8.9 eV (direct).", "Measured on SiO2 (amorphous, fused silica): band gap 9.0 eV (298 K).", "Measured on SiO2 (phase not stated): band gap 9.1 eV (298 K)."], "ground_state": {"method": "r²SCAN", "program": "dft", "energy_above_hull_meV_per_atom": 19, "magnetic_order": "none"}, "notes_on_the_results": {"notes": ["Without the coupling, neither edge is a threefold level that lies clear of the other bands, so no split-off energy is given.", "The remaining notes are on the crystal's structure and ground state.", "The crystal lies 19 meV per atom above another structure of this formula, a measured one (COD 9005017) in space group P3_221."]}, "run_times": {"this_property": ["r²SCAN+SOC single point with band energies (54 atoms, 12 k-points, with a search for the band edges over many further k-points): 55 s on 16 vCPUs (AMD EPYC)."]}}